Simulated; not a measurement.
{"property": "binding of a point defect to a dislocation", "host": "GaP", "host_structure": "zinc-blende", "dislocation": "30° Shockley partial", "burgers_vector": "1/6⟨112⟩, 2.23 Å long", "line": "⟨110⟩", "glide_plane": "{111}", "core": "P core", "form": "glide set, with its core atoms paired along the line", "defect": "Zn in place of Ga", "series": ["Substitutes for Ga, and its vacancy, at the 30° Shockley partial (P core) in GaP, by defect", "Zn in place of Ga at the dislocations of GaP, by dislocation"], "definition": "The defect's energy in the perfect crystal less that at its best place found at the core, each over the same cell without it, so that a positive value means attraction. The defect is defined by the atoms added and removed, and may take any shape. The main value has the Fermi level at the middle of each method's own gap, and on each side the charge that HSE06 makes stable there, among those found. The cores' own bands keep their filling.", "cell": "A periodic cell of 576 atoms, 15.4 Å long along the line, has two straight dislocations of opposite sign, joined by a ribbon of intrinsic stacking fault. Each lies 19 Å from the nearest other, and the cell was strained to cancel its mean stress, except along the line. The two cores are chemically unlike, and can carry opposite charges, which shifts each one's electrostatic potential. One dislocation takes the defect.", "method": "Plane-wave PAW DFT in our DFT code, at 0 K, with no vibrations or spin–orbit coupling. Every run has a cutoff of 330 eV (the middle of its fade, and below the program's default for many elements) and Gaussian smearing of 0.01 eV. r²SCAN relaxed the structures, at its own lattice. The values in HSE06 and a dielectric-dependent r²SCAN hybrid (10.7% exact exchange, which is 1/ε∞ in r²SCAN) are single points on those. Each supercell's energy follows our DFT code's search for lower electronic states, magnetic ones included. The reference is a perfect supercell of 576 atoms with the same length along the line. Forces are under 0.02 eV/Å, at the k-point (¼, ¼, ¼). Charged cells have Kumagai and Oba's correction, with r²SCAN's static permittivity (a mean of 11.4), and the two cells are aligned by the potential at the atoms farthest from the cores. A charge counts only where our own test finds its carriers bound to the defect, and not spread through the cell or along a core. A carrier that only a hybrid's own relaxation would trap is missed.", "search": "At the core the learned potential PET-MAD made 67 relaxations, from unlike sites and from random leaps. At each charge of the main search another learned potential relaxed 47 starts. DFT relaxed 19 structures: the lowest of those and some sites picked for their strain or bonding, and at other charges its own lowest and some with a bond opened. The perfect crystal was searched likewise, with 3 in DFT.", "known_errors": "This kind of calculation missed its small check against measurements. In Si, r²SCAN binds neutral O 44% and neutral B 90% more strongly than measured, and neutral Au 53% more weakly, though measurements average over sites. A weaker check of sites, mostly against images of nitride alloys, passed with 9 of 10: in eight cases in GaN, AlN and diamond (four from one experiment) r²SCAN puts the solute on the observed side of the core, as its size alone would, and in GaN it picks the dislocation that gathers more Al, but not the one that gathers more Mg. Binding energies in other hosts, and the charge levels, are unchecked. In 15 repeats, a cell with 1.8 times the atoms changed r²SCAN's binding by 0.025 eV (3%) on average, and by up to 0.08 eV (20%) for a charged dopant in GaAs. In 5, a longer line changed it by 0.016 eV (1%) on average. In 29 random cases, two searches from different seeds, one twice as wide and neither with exchanges of atoms, gave main values within 0.05 eV in 25. For a vacancy and an interstitial in SiC they differed by 0.6 and 0.7 eV (19 and 66%). In 6 cases the energy at some charge differed by over 0.1 eV, so the other charges and the levels are less sure. On 67 bindings in 14 semiconductors, r²SCAN in VASP differed by 0.024 eV (2%) on average, and at most by 0.18 eV (43%), for Cu in InP. That leaves out five in which VASP ended in another spin state, and those in which it gave no value. In 58 tests of r²SCAN, PBEsol and RPBE on small cells, these settings gave forces within 0.5% of those at 600 eV with the default cores.", "doubts": ["A charged defect's binding here includes the electrostatic potential of a charged line, which depends on the distance to the other core, and in a real crystal on its screening."], "charge": {"at_the_core": -1, "in_the_perfect_crystal": -1}, "binding_energy_eV": {"r²SCAN": 0.41, "HSE06": 0.45, "dielectric-dependent r²SCAN hybrid": 0.44}, "agreement": "All find attraction. They span 0.04 eV, or 9% of their mean size.", "by_charge": {"+1": {"r²SCAN at the core": "changes the other dislocation's bonds, probably by passing carriers to it", "r²SCAN in the perfect crystal": "leaves holes in a band"}, "0": {"r²SCAN at the core": "changes the other dislocation's bonds, probably by passing carriers to it", "r²SCAN in the perfect crystal": "leaves holes in a band"}, "−1": {"r²SCAN at the core": "4 P at 2.36–2.45 Å, 0.0 μB", "r²SCAN in the perfect crystal": "4 P at 2.35 Å, 0.0 μB", "binding_eV": {"r²SCAN": 0.41, "HSE06": 0.45}}, "−2": {"r²SCAN at the core": "4 P at 2.36–2.46 Å, 1.0 μB, but not stable while the clean core is neutral, so the core itself may hold these carriers", "r²SCAN in the perfect crystal": "not calculated"}, "−3": {"r²SCAN at the core": "4 P at 2.36–2.46 Å, 0.0 μB, but not stable while the clean core is neutral, so the core itself may hold these carriers", "r²SCAN in the perfect crystal": "not calculated"}}, "charge_levels": {"about": "Transitions between the charges that count, in eV above the perfect crystal's valence edge, so with no shallow, hydrogen-like ones. HSE06 has only the charges that r²SCAN makes stable in or near its gap, at the core or in the crystal. The core's are given only within the window in which the clean core stays neutral, as judged by the clean array's bands and by opening a bond to trap two carriers.", "r²SCAN": {"crystal's_gap": 1.85, "in_the_perfect_crystal": "none found", "window": [0.29, 1.0], "at_the_core": "none found", "binding_eV_with_the_Fermi_level_at_the_window's_ends": [0.41, 0.41]}, "HSE06": {"crystal's_gap": 2.23, "in_the_perfect_crystal": "none found", "window": [0.36, 1.34], "at_the_core": "none found", "binding_eV_with_the_Fermi_level_at_the_window's_ends": [0.45, 0.45]}}, "by_place": {"about": "r²SCAN's binding at each unlike place that it relaxed, with the charge −1 there and in the perfect crystal.", "columns": ["x from the core's middle (Å)", "y", "the clean site's volume (% over the crystal's)", "nearest atoms", "binding (eV)"], "rows": [[1.8, 0.2, 9.5, "4 P at 2.36–2.45 Å", 0.41], [-2.2, 0.2, 8.9, "4 P at 2.37–2.44 Å", 0.4], [0.4, 3.3, 5.7, "4 P at 2.33–2.45 Å", 0.31], [1.9, 0.2, -0.3, "4 P at 2.33–2.37 Å", 0.23], [0.9, -6.3, -2.9, "4 P at 2.31–2.34 Å", 0.02], [-8.6, 9.7, 0.2, "4 P at 2.35 Å", -0.01, "between the dislocations"]]}, "structures_in_r²SCAN": {"about": "Of the main states. Atoms are given in Å from the guest, with z along the line, and at the core y normal to {111}. The crystal's nearest neighbours are 2.36 Å apart. A Löwdin charge depends on its basis, and suits only a comparison of the two places.", "clean_core": {"period_ang": 7.71, "in_7.71_ang_of_line": {"rings_of_3_4_5_or_7_atoms": {"5": 3}, "atoms_without_their_four_usual_neighbours": {"P bonded to 3 Ga and 1 P": 2}}, "shortest_and_longest_bonds_ang": {"Ga–P": [2.31, 2.46], "P–P": [2.26, 2.26]}, "least_and_greatest_bond_angle_deg": [90, 126]}, "at_the_core": {"ang_from_the_core's_middle": 1.8, "side": "level with its middle", "clean_site's_Voronoi_volume_percent_over_the_crystal's": 9.5, "clean_site's_neighbours": {"P": 4}, "electron's_potential_energy_at_the_clean_site_over_the_far_atoms'_eV": -0.38, "nearest_atoms": "4 P at 2.36–2.45 Å", "ang_off_its_site": 0.02, "host_atoms_that_moved_over_0.3_bonds": 0, "Lowdin_charge_e": 1.27, "moment_added_to_the_cell_muB": 0.0, "charge_correction_eV": 0.07, "atoms": ["Zn 0.00 0.00 0.00", "P 1.29 -0.82 1.80", "P -0.23 2.30 -0.55", "P 1.08 -0.77 -1.99", "P -2.00 -0.94 1.06", "Ga -1.39 3.09 1.28", "Ga 0.16 -0.01 3.66", "Ga 1.99 3.14 -0.45", "Ga -2.01 -3.21 0.37", "Ga 3.43 0.01 1.74", "Ga 1.29 -3.10 -1.90", "Ga 3.29 0.01 -2.11", "Ga 1.34 -3.15 1.97", "P -1.95 -0.97 3.32", "Ga 0.18 0.00 -4.02", "P -0.18 2.32 3.29", "Ga -4.06 0.02 0.68", "Ga -1.35 3.09 -2.53"]}, "in_the_perfect_crystal": {"nearest_atoms": "4 P at 2.35 Å", "ang_off_its_site": 0.0, "host_atoms_that_moved_over_0.3_bonds": 0, "Lowdin_charge_e": 1.29, "moment_added_to_the_cell_muB": 0.0, "charge_correction_eV": 0.07, "atoms": ["Zn 0.00 0.00 0.00", "P 1.11 -0.78 1.92", "P 1.11 -0.78 -1.92", "P 0.00 2.35 0.00", "P -2.22 -0.78 0.00", "Ga 0.02 -0.01 3.83", "Ga 2.19 3.15 0.00", "Ga 1.12 -3.12 1.94", "Ga 0.02 -0.01 -3.84", "Ga -2.24 -3.12 0.00", "Ga 3.31 -0.02 1.94", "Ga -1.10 3.15 1.90", "Ga 1.12 -3.12 -1.94", "Ga -1.10 3.15 -1.90", "Ga -3.33 -0.01 1.90", "Ga 3.31 -0.01 -1.94", "Ga -3.33 -0.01 -1.90"]}}, "run_times": ["r²SCAN relaxation of the host alone in the dipole's cell, with a search for lower electronic states, in our DFT code (576 atoms): 46 s on one H200.", "a search of a defect's sites and shapes, with the learned potential PET-MAD, 2 runs (576 atoms): 125 to 183 s each on 16 vCPUs (AMD EPYC, Intel Xeon).", "r²SCAN relaxation of the defect in the dipole's cell, with a search for lower electronic states, in our DFT code, 19 runs (576 atoms): 42 to 259 s each on one H100.", "relaxations with a learned potential, and not DFT, 8 runs (576 atoms): 4 to 9 s each on one shared H100.", "r²SCAN relaxation of the host after the guest has left, in the dipole's cell, with a search for lower electronic states, in our DFT code (576 atoms): 72 s on one H100.", "HSE06 single point of the defect in the dipole's cell, with a search for lower electronic states, in our DFT code, 3 runs (576 atoms): 88 to 89 s each on one H100.", "HSE06 single point of the host alone in the dipole's cell, with a search for lower electronic states, in our DFT code (576 atoms): 86 s on one H100.", "r²SCAN relaxation of carriers that the clean core traps, in the dipole's cell, with a search for lower electronic states, in our DFT code, 2 runs (576 atoms): 45 to 58 s each on one H200.", "HSE06 single point of carriers that the clean core traps, in the dipole's cell, with a search for lower electronic states, in our DFT code (576 atoms): 82 s on one H200.", "dielectric-dependent r²SCAN hybrid single point of the defect in the dipole's cell, with a search for lower electronic states, in our DFT code (576 atoms): 117 s on one H100.", "dielectric-dependent r²SCAN hybrid single point of the host alone in the dipole's cell, with a search for lower electronic states, in our DFT code (576 atoms): 116 s on one H200.", "r²SCAN relaxation of the host alone in the perfect supercell, with a search for lower electronic states, in our DFT code (576 atoms): 35 s on one H200.", "r²SCAN relaxation of the defect in the perfect supercell, with a search for lower electronic states, in our DFT code (576 atoms): 40 s on one H100.", "r²SCAN relaxation of the defect in the perfect supercell, with a search for lower electronic states, in our DFT code, 2 runs (576 atoms): 55 to 92 s each on one H200.", "HSE06 single point of the defect in the perfect supercell, with a search for lower electronic states, in our DFT code (576 atoms): 83 s on one H200.", "HSE06 single point of the host alone in the perfect supercell, with a search for lower electronic states, in our DFT code (576 atoms): 79 s on one H200.", "dielectric-dependent r²SCAN hybrid single point of the defect in the perfect supercell, with a search for lower electronic states, in our DFT code (576 atoms): 113 s on one H200.", "dielectric-dependent r²SCAN hybrid single point of the host alone in the perfect supercell, with a search for lower electronic states, in our DFT code (576 atoms): 112 s on one H200."]}